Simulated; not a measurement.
{"formula": "Sc7C2Sb3", "space_group": "Cmmm", "property": "magnetic ground state among collinear orders", "method": {"name": "r²SCAN", "program": "dft", "known_error": "On metals with no moment on V to Ni or in an f shell in our tests, it told rightly whether a magnet has a net moment or is an antiferromagnet in 4 of 7, gave moments to 7 of 18 that have no magnetic order, and made weak magnets' moments several times too large. Its competing phases and elements may have used any of our builds. Put on one zero, their energies agreed within 0.13 meV per atom in nine of ten, but about one magnetic run in fifty ended in another state."}, "notes": ["The moments are spins alone, and a site's is that within a sphere whose radius is about 0.4 of its atom's shortest bond.", "A label such as Sc2 counts that element's sites, in the structure's order.", "The values with spin–orbit coupling rest on a further run, with no atom moved and the spins started along c. All the others leave it out.", "r²SCAN can give a metal moments that are too large, or that the real one lacks, and can choose the wrong order."], "caution": "Some of these results are doubtful; see the notes after them.", "values": {"magnetic_order": "antiferromagnetic", "kind_of_order_is_decided_in_this_method": true, "net_moment_μB_per_formula_unit": 0.0, "site_moments_μB": {"Sc2": [0.28, -0.28], "Sc3": [0.08, -0.08], "Sc4": [0.03, -0.03], "Sb2": [0.03, -0.03]}, "with_spin_orbit": {"sizes_of_spin_moments_μB": {"Sc": {"from": 0.0, "to": 0.28}}}, "without_it_on_the_same_k_points": {"sizes_of_spin_moments_μB": {"Sc": {"from": 0.0, "to": 0.28}}}, "list_of_orders": [{"order": "the ground state's order (spins opposed in none of the Sc2–Sc2 pairs at 3.35 Å, none at 4.44 Å and all at 9.21 Å)", "energy_meV_per_magnetic_atom": -7.1}, {"order": "parallel spins", "energy_meV_per_magnetic_atom": 0}, {"order": "spins opposed in none of the Sc2–Sc2 pairs at 3.35 Å, all at 4.44 Å and all at 9.21 Å", "energy_meV_per_magnetic_atom": 19.3}, {"order": "spins opposed in none of the Sc2–Sc2 pairs at 3.35 Å, all at 4.44 Å and none at 9.21 Å", "energy_meV_per_magnetic_atom": 19.4}]}, "structure": {"cell": {"a": 4.497, "b": 23.415, "c": 4.443}, "sites": [["Sc", "2a", 0, 0, 0], ["Sc", "4i", 0, 0.197, 0], ["Sc", "4i", 0, 0.4036, 0], ["Sc", "4j", 0, 0.0972, 0.5], ["C", "4i", 0, 0.0967, 0], ["Sb", "2c", 0.5, 0, 0.5], ["Sb", "4j", 0, 0.3132, 0.5]], "relaxed_in": "r²SCAN", "starting_structure": "a calculated one from the Alexandria database"}, "ground_state": {"method": "r²SCAN", "program": "dft", "energy_above_hull_meV_per_atom": 56}, "notes_on_the_results": {"notes": ["By their coarse meshes of k-points, the list's energies can be several meV off.", "Spins are parallel out to 8.99 Å, and opposed in all of the Sc2–Sc2 pairs at 9.23 Å and in none at 9.50 Å. The spins form (010) layers 2.5 to 9.2 Å apart, two up and two down.", "This is the lowest state found from 14 collinear starts. The list's distances and energies, per magnetic atom, are from rougher runs with fewer k-points, on the structure relaxed from parallel spins. With the two compared states relaxed and with the full k-points, this state lies 6.8 meV per magnetic atom below parallel spins. The list leaves out further states, from +29 up. The atoms that count as magnetic here are 2/7 of the Sc."]}}